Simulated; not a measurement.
{"step": "HCOO* → CO2* + H*", "face": "W(110)", "about": "Part of a network of reactions for the thermal atomic layer deposition of W on itself. The slab was cut from the crystal at rev-vdW-DF2's lattice (a = 3.172 Å), and is 6.7 Å thick, with its lowest 50% of atoms held. In rev-vdW-DF2's tests of this slab with Cl, CO and an adatom, a finer k-mesh than the energies' moved an energy of adsorption by up to 0.04 eV (2.1%), a wider cell (where the site was the same) by 0.010 eV (0.5%), and more held layers by 0.02 eV (0.8%), where the percentages are of those energies' mean size.", "method": "Plane-wave PAW DFT in our DFT code. rev-vdW-DF2 made the structures and vibrations, from starts that learned potentials proposed, and r²SCAN+rVV10, optB88-vdW and RPBE are single points on those structures. optB88-vdW is close kin to rev-vdW-DF2, so their agreement shows little, and RPBE has no dispersion, so it binds large fragments too weakly. A star marks what is adsorbed. Each fragment is alone in its cell on a clean face, where a film that grows is crowded and rough. Energies are electronic, with no zero-point energy unless they say so. The slab is W64, with its lowest 32 atoms held, in a cell of 1.14 nm² by 22.5 Å, with a dipole correction. Its k-mesh is 3×3 for structures and 3×3 for energies, which are extrapolated from a Gaussian smearing of 0.2 eV. Each energy had a search for lower electronic states. rev-vdW-DF2's also tested for a magnet, and the other methods have spin only where it found one. Wavenumbers are with the slab held still, so by the reduced mass the stretch of a bond to one of its atoms is too low, by up to about half where that atom is much the lighter. Reactants and products are each at their lowest found, and apart, from runs that aren't among those timed here. Atoms count as bonded within 1.22 times the sum of their covalent radii plus 0.1 Å, and hollows of different stacking aren't told apart.", "search": "The learned potential PET-MAD began 18 scans and 40 guesses with the bonds half made, and refined the lowest, which it also tried at 24 other places. Another learned potential climbed from 32 copies of the lowest tops. DFT tried 3 of the lowest paths, and a lower one may exist. Moves between sites and conformers are taken to be faster than the step. One calculator jumped between all these structures, which is the likely cause of any warning on its trajectory's energy.", "known_errors": ["Against 15 barriers of small molecules on Ru, Rh, Ir and NiAl, derived from measurements (three are those of functionals that match molecular beams, one of them RPBE), the mean absolute error was 0.41 eV (46% of the mean size) in rev-vdW-DF2, 0.50 (55%) in r²SCAN+rVV10, 0.35 (39%) in optB88-vdW and 0.16 (18%) in RPBE. On average rev-vdW-DF2 put the 7 from the gas 0.56 eV (77%) too low, the 5 splittings on the surface 0.29 eV (31%) too low and the 3 recombinations 0.28 eV (22%) too high. In rev-vdW-DF2, 29 differences between them of over 0.2 eV (0.87 on average) were 58% off, and 86% had the right sign. So rev-vdW-DF2 missed our pass mark (0.2 eV and 25%, with differences under 50% off and 85% right in sign). RPBE met it. Trends between faces are barely tested. No measured case had a halogen, a precursor or a large ligand, or was on Mo or a silicide.", "A random 162 steps were searched again on PET-MAD alone, about three times as hard and from another seed. In rev-vdW-DF2 its top was over 0.1 eV lower (about 14% of a typical barrier) in 24, and that much higher in 11. Only 10 of the lower ones were converged saddles that lead to the products, and those were at most 0.5 eV lower.", "As a test of the program alone, VASP made r²SCAN+rVV10 single points on the same structures for 1099 steps of smaller fragments without spin. Its barriers differed from our DFT code's by a mean 0.004 eV (0.6% of their mean size), and by at most 0.03."], "outcome": "The top is a saddle that was converged on DFT's forces, with a negative curvature along its mode. DFT relaxations from its two sides gave the structures before and after it. Those could stop at 0.05 eV/Å, so either may be a shelf and no true minimum.", "top_above_the_reactants_eV": {"rev-vdW-DF2": 0.64, "r²SCAN+rVV10": 0.68, "optB88-vdW": 0.7, "RPBE": 0.44, "range": "0.26 eV, 42% of their mean size (0.06 eV without RPBE)"}, "reaction_energy_eV": {"rev-vdW-DF2": -0.17, "r²SCAN+rVV10": -0.25, "optB88-vdW": -0.11, "RPBE": -0.3, "range": "0.19 eV, 92% of their mean size (0.14 eV without RPBE)", "signs": "agree"}, "rates": {"about": "By transition-state theory, at kT/h over the highest in free energy of the top and the two sides, with no tunnelling, diffusion or count of equivalent paths. Where two fragments meet, a constant is per site, and is to be multiplied by both coverages. The adsorbate's atoms vibrate harmonically on a rigid slab, with imaginary modes and those under 50 cm⁻¹ raised to that, which understates the entropy of what is loosely bound.", "°C": [200, 300, 400], "forward": {"rev-vdW-DF2_zero_point_change_to_the_top_eV": -0.16, "rev-vdW-DF2_prefactor_over_the_top_at_300_°C_per_s": "1.7e+13", "log10_rate_constant_per_s": {"rev-vdW-DF2": [8.1, 9.1, 9.8], "r²SCAN+rVV10": [7.7, 8.7, 9.5], "optB88-vdW": [7.4, 8.5, 9.3], "RPBE": [10.2, 10.8, 11.2], "range": [2.8, 2.3, 1.9], "range_without_RPBE": [0.7, 0.6, 0.5]}}, "backward": {"rev-vdW-DF2_zero_point_change_to_the_top_eV": -0.02, "rev-vdW-DF2_prefactor_over_the_top_at_300_°C_per_s": "1.2e+13", "log10_rate_constant_per_s": {"rev-vdW-DF2": [4.7, 6.2, 7.3], "r²SCAN+rVV10": [3.5, 5.2, 6.4], "optB88-vdW": [4.7, 6.2, 7.3], "RPBE": [5.4, 6.8, 7.8], "range": [1.9, 1.6, 1.4], "range_without_RPBE": [1.2, 1.0, 0.9]}}}, "in_rev-vdW-DF2": {"apart": {"HCOO*": "O to 2 W (×2); C to 2 W", "H*": "H to 3 W", "CO2*": "O to 2 W; C to 3 W; O to 1 W"}, "along_the_path": {"before": {"eV_against_the_top_on_the_structures_mesh": -0.38, "parting_C2–H3_Å": 1.13, "bonded": "O to 1 W (×2); C to 3 W"}, "top": {"eV_against_the_top_on_the_structures_mesh": 0.0, "parting_C2–H3_Å": 1.67, "bonded": "O to 1 W (×2); C to 3 W; H to 1 W"}, "after": {"eV_against_the_top_on_the_structures_mesh": -0.72, "parting_C2–H3_Å": 3.0, "bonded": "O to 1 W (×2); C to 3 W; H to 3 W"}}, "at_the_top": {"bonds_to_the_slab_Å": {"O1–W(s)": [2.06], "C2–W(s)": [2.17, 2.41, 2.41], "H3–W(s)": [1.82], "O4–W(s)": [2.06]}, "own_bonds_Å": {"O1–C2": 1.32, "C2–O4": 1.32}, "bader_charge_e": -1.4, "bader_charges_e": {"O1": -1.07, "C2": 0.9, "H3": -0.16, "O4": -1.07}, "work_function_eV": {"clean": 5.02, "with_it": 5.26}, "d_band_centre_of_the_bonded_atoms_when_clean_eV": 0.0, "largest_move_of_a_slab_atom_Å": 0.16, "wavenumbers_cm-1": "782i 166 204 228 369 380 496 536 702 1036 1198 1650", "structure_Å": "O1 0.00 0.00 2.10; C2 -1.07 -0.64 1.67; H3 -2.43 0.32 1.81; O4 -1.32 -1.87 2.10; W(s) 0.59 0.19 0.14; W(s) -1.30 -2.49 0.14; W(s) -2.22 0.17 0.01"}}, "run_times": ["a search for a fragment's poses with the learned potential PET-MAD (68 atoms): 204 s on 16 vCPUs (AMD EPYC).", "a search for a step's saddles with the learned potential PET-MAD (68 atoms): 532 s on 16 vCPUs (AMD EPYC).", "rev-vdW-DF2 search for a saddle and its ends in our DFT code, with the learned potential PET-MAD choosing the steps (68 atoms): 2,954 s on 16 vCPUs (Intel Xeon).", "rev-vdW-DF2 relaxation of a slab in our DFT code (64 atoms): 78 s on 16 vCPUs (Intel Xeon).", "rev-vdW-DF2 single point on a slab in our DFT code, with a search for lower electronic states, 3 runs (64 to 68 atoms): 35 to 841 s each on 16 vCPUs (AMD EPYC, Intel Xeon).", "r²SCAN+rVV10 single point on a slab in our DFT code, with a search for lower electronic states, 2 runs (64 to 68 atoms): 196 to 381 s each on 16 vCPUs (Intel Xeon).", "optB88-vdW single point on a slab in our DFT code, with a search for lower electronic states, 2 runs (64 to 68 atoms): 75 to 79 s each on 16 vCPUs (AMD EPYC, Intel Xeon).", "RPBE single point on a slab in our DFT code, with a search for lower electronic states, 2 runs (64 to 68 atoms): 36 to 91 s each on 16 vCPUs (AMD EPYC, Intel Xeon).", "searches for saddles and their ends with a learned potential, and not DFT (68 atoms): 16 s on one shared H100.", "rev-vdW-DF2 force constants of an adsorbate by finite differences in our DFT code (68 atoms): 901 s on 16 vCPUs (AMD EPYC)."]}